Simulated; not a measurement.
{"material": "LaSn₃ on H-terminated diamond(110)", "family": "contacts to diamond", "design": {"semiconductor": "diamond", "face": "(110)", "contact": "LaSn3", "termination": "H"}, "name": "LaSn₃ on H-terminated diamond(110)", "semiconductor": "diamond", "semiconductor_face": "(110)", "contact": "LaSn3", "contact_structure": "relaxed from COD 5910073", "contact_space_group": "Pm-3m", "spin": "none, so any magnetic order is left out", "terminating_element": "H", "segregated_element": null, "method": "Periodic cells of alternating semiconductor and contact, each with two interfaces and its own orientation of the contact, which takes the strain. The learned potential PET-MAD chose each cell's endings and arrangement. Our DFT code then relaxed all but the semiconductor's middle in r²SCAN (PAW, 480 eV). A barrier joins r²SCAN's Fermi level to the bulk's HSE06 band edges through the electrostatic potential in that middle, with spin–orbit coupling in the valence edge. It and the interface energy are means of the cell's two interfaces. The interface energy is against the bulk semiconductor and the strained contact, whose strain energy is the learned potential's, at the chemical potentials given, which are in the middle of any range that is left free, and against the pure element for any added atoms. That with no reservoir has each cell at the potentials that favour it least, of those that the two crystals allow. A relaxation has settled once its forces are under 0.12 eV/Å and the next step promises under 0.03 eV, or once they are under 0.35 eV/Å and two steps have gained under 0.03 eV.", "check_against_measurements": {"summary": "This method failed its comparison with measurements on such contacts. Against published hole barriers of 38 contacts on bare or terminated diamond, it was 0.62 eV off (root mean square), and 0.31 eV too high on average. The difference between two contacts or terminations was 0.66 eV off, which ties with the 0.67 eV of predicting none. Compounds and interface energies are unchecked. That comparison came before terminated faces were made to keep their order, and a rerun of most of those cases was no better. The calculated gap is 5.30 eV, against a measured 5.47 (as quoted by Baumann and Nemanich, Journal of Applied Physics 83, 2072, 1998). So these values are this method's, and aren't known to be a real contact's.", "properties": {}}, "notes": ["with one cell, the barrier is that of the arrangement found, and another search could give a different one", "the interface energy includes the added atoms' binding, against their own gas or crystal, so it can be negative", "every interface is clean and at 0 K; the search lets the outer 3 to 4 Å of each crystal mix, which for a reactive metal can take up most or all of the contact, as that may be only 11 Å thick", "the search is short and can miss the lowest arrangement, and the barriers have no image lowering or band bending", "the k-mesh is shifted to leave out the zone's centre, so states at a band's very edge aren't sampled; a negative barrier means that the Fermi level lies in the band, and its size is rough", "VASP supplied the band edges' small steps from the k-mesh to the true extrema, and the spin–orbit shift", "each face has one terminating atom for each of its outer atoms, and the search favoured arrangements that keep that layer on it under the contact"], "caution": "Some of these results are doubtful; see the notes after them.", "electron_barrier_eV": 4.85, "hole_barrier_eV": 0.45, "hse06_band_gap_eV": 5.3, "interface_energy_J_per_m2": -0.23, "interface_energy_with_no_reservoir_J_per_m2": -0.03, "values_are": "means over the cells", "cells_without_a_result": 0, "barrier_standard_error_eV": 0.14, "barrier_standard_error_is": "from the 0.14 eV by which such a contact's cells usually scatter", "chemical_potentials_against_the_elements_eV": {"C": 0.0, "La": -1.31, "Sn": -0.44}, "cells": [{"contact_face": "(110)", "contact_strains_percent": [4.9, 4.9], "area_angstrom2": 35.9, "formula": "C120H16La4Sn14", "electron_barrier_eV": 4.85, "hole_barrier_eV": 0.45, "interface_energy_J_per_m2": -0.23, "rough_electron_barriers_at_the_semiconductors_upper_and_lower_faces_from_the_field_in_its_middle_eV": [4.8, 4.9], "k_mesh": [6, 4, 1], "largest_force_eV_per_angstrom": 0.209, "relaxation_settled": true, "thickest_mixed_layer_angstrom": 0.0, "contact_atoms": 18, "contact_atoms_over_3.6_angstrom_from_the_semiconductors": 18, "structure_from_the_learned_potential": {"lattice_angstrom": [[5.035, 0.0, 0.0], [0.0, 7.121, 0.0], [-1.323, -1.711, 37.92]], "species": ["Sn", "Sn", "Sn", "La", "Sn", "Sn", "H", "H", "H", "H", "H", "H", "H", "H", "C", "C", "C", "C", "C", "C", "C", "C", "C", "C", "C", "C", "C", "C", "C", "C", "C", "C", "C", "C", "C", "C", "C", "C", "C", "C", "C", "C", "C", "C", "C", "C", "C", "C", "C", "C", "C", "C", "C", "C", "C", "C", "C", "C", "C", "C", "C", "C", "C", "C", "C", "C", "C", "C", "C", "C", "C", "C", "C", "C", "C", "C", "C", "C", "C", "C", "C", "C", "C", "C", "C", "C", "C", "C", "C", "C", "C", "C", "C", "C", "C", "C", "C", "C", "C", "C", "C", "C", "C", "C", "C", "C", "C", "C", "C", "C", "C", "C", "C", "C", "C", "C", "C", "C", "C", "C", "C", "C", "C", "C", "C", "C", "C", "C", "C", "C", "C", "C", "C", "C", "H", "H", "H", "H", "H", "H", "H", "H", "Sn", "Sn", "La", "Sn", "Sn", "Sn", "La", "Sn", "Sn", "Sn", "La", "Sn"], "cartesian_positions_angstrom": [[1.298, 1.277, -15.161], [1.302, 5.082, -15.143], [3.802, 3.192, -13.37], [3.808, 6.751, -13.372], [1.294, 1.722, -12.134], [1.283, 4.657, -12.102], [5.038, 2.992, -9.064], [-0.007, 6.552, -9.069], [2.516, 2.997, -9.069], [3.776, 1.467, -9.064], [3.766, 5.024, -9.072], [2.51, 6.554, -9.072], [1.256, 5.03, -9.056], [1.261, 1.463, -9.061], [5.033, 3.585, -8.146], [5.032, 0.022, -8.149], [2.514, 3.584, -8.147], [3.772, 4.433, -8.151], [3.773, 0.87, -8.148], [1.256, 4.431, -8.142], [2.514, 0.021, -8.15], [1.256, 0.869, -8.144], [5.038, 2.671, -6.921], [3.78, 1.786, -6.92], [-0.002, 6.231, -6.921], [2.519, 2.668, -6.921], [1.26, 1.784, -6.92], [3.776, 5.343, -6.919], [2.517, 6.229, -6.921], [1.257, 5.344, -6.916], [3.776, 0.893, -5.66], [1.257, 0.893, -5.658], [5.033, 0.002, -5.661], [2.517, 0.003, -5.663], [2.518, 3.556, -5.66], [5.035, 3.558, -5.657], [3.776, 4.449, -5.66], [1.259, 4.449, -5.657], [2.52, 6.232, -4.405], [5.04, 6.231, -4.404], [3.776, 1.78, -4.401], [-0.001, 2.668, -4.401], [1.257, 1.781, -4.4], [2.517, 2.667, -4.401], [1.262, 5.341, -4.4], [3.78, 5.341, -4.402], [0.0, 0.0, -3.147], [3.777, 4.451, -3.147], [0.0, 3.561, -3.147], [3.777, 0.89, -3.147], [2.518, 0.0, -3.147], [1.259, 4.451, -3.147], [2.518, 3.561, -3.147], [1.259, 0.89, -3.147], [1.259, 1.78, -1.888], [0.0, 6.231, -1.888], [1.259, 5.341, -1.888], [0.0, 2.67, -1.888], [3.777, 1.78, -1.888], [2.518, 6.231, -1.888], [3.777, 5.341, -1.888], [2.518, 2.67, -1.888], [2.518, 3.561, -0.629], [1.259, 0.89, -0.629], [2.518, 0.0, -0.629], [1.259, 4.451, -0.629], [0.0, 3.561, -0.629], [3.777, 0.89, -0.629], [0.0, 0.0, -0.629], [3.777, 4.451, -0.629], [3.777, 5.341, 0.629], [2.518, 2.67, 0.629], [3.777, 1.78, 0.629], [2.518, 6.231, 0.629], [1.259, 5.341, 0.629], [0.0, 2.67, 0.629], [1.259, 1.78, 0.629], [0.0, 6.231, 0.629], [0.0, 0.0, 1.888], [3.777, 4.451, 1.888], [0.0, 3.561, 1.888], [3.777, 0.89, 1.888], [2.518, 0.0, 1.888], [1.259, 4.451, 1.888], [2.518, 3.561, 1.888], [1.259, 0.89, 1.888], [1.259, 1.78, 3.147], [0.0, 6.231, 3.147], [1.259, 5.341, 3.147], [0.0, 2.67, 3.147], [3.777, 1.78, 3.147], [2.518, 6.231, 3.147], [3.777, 5.341, 3.147], [2.518, 2.67, 3.147], [1.257, 0.893, 4.404], [3.782, 4.452, 4.406], [3.773, 0.894, 4.404], [-0.004, -0.002, 4.407], [1.261, 4.452, 4.406], [2.516, -0.002, 4.406], [2.521, 3.561, 4.407], [0.005, 3.558, 4.404], [0.001, 6.226, 5.666], [3.775, 5.338, 5.668], [1.258, 1.783, 5.662], [3.778, 1.78, 5.664], [2.519, 2.668, 5.665], [2.519, 6.23, 5.664], [1.262, 5.341, 5.664], [-0.001, 2.669, 5.663], [-0.001, 7.117, 6.924], [3.787, 4.447, 6.925], [2.513, 7.122, 6.921], [0.009, 3.559, 6.921], [3.774, 0.887, 6.92], [1.264, 4.45, 6.92], [2.524, 3.564, 6.92], [1.255, 0.893, 6.92], [3.775, 1.784, 8.174], [0.002, 6.224, 8.182], [-0.001, 2.664, 8.178], [2.524, 6.227, 8.178], [3.779, 5.338, 8.184], [1.264, 5.343, 8.18], [2.518, 2.668, 8.179], [1.26, 1.785, 8.18], [0.008, 0.014, 9.412], [0.002, 3.576, 9.404], [3.786, 0.871, 9.403], [3.778, 4.428, 9.41], [2.525, 0.023, 9.404], [1.257, 4.433, 9.408], [1.264, 0.874, 9.408], [2.514, 3.577, 9.41], [5.042, 6.542, 10.329], [0.006, 2.971, 10.315], [3.782, 5.025, 10.325], [2.531, 6.543, 10.318], [1.257, 5.032, 10.322], [3.794, 1.462, 10.322], [2.511, 2.976, 10.325], [1.257, 1.466, 10.327], [5.001, 6.498, 13.352], [-0.017, 3.565, 13.366], [2.494, 1.475, 14.609], [2.496, 5.036, 14.621], [5.022, 6.937, 16.384], [5.012, 3.118, 16.397], [2.498, 5.035, 18.003], [2.496, 1.472, 17.859], [5.019, 3.259, 19.581], [5.017, 6.813, 19.579], [2.501, 1.478, 21.162], [2.495, 5.034, 21.306]]}, "structure_relaxed_in_r2scan": {"lattice_angstrom": [[5.035, 0.0, 0.0], [0.0, 7.121, 0.0], [-1.323, -1.707, 38.116]], "species": ["Sn", "Sn", "Sn", "La", "Sn", "Sn", "H", "H", "H", "H", "H", "H", "H", "H", "C", "C", "C", "C", "C", "C", "C", "C", "C", "C", "C", "C", "C", "C", "C", "C", "C", "C", "C", "C", "C", "C", "C", "C", "C", "C", "C", "C", "C", "C", "C", "C", "C", "C", "C", "C", "C", "C", "C", "C", "C", "C", "C", "C", "C", "C", "C", "C", "C", "C", "C", "C", "C", "C", "C", "C", "C", "C", "C", "C", "C", "C", "C", "C", "C", "C", "C", "C", "C", "C", "C", "C", "C", "C", "C", "C", "C", "C", "C", "C", "C", "C", "C", "C", "C", "C", "C", "C", "C", "C", "C", "C", "C", "C", "C", "C", "C", "C", "C", "C", "C", "C", "C", "C", "C", "C", "C", "C", "C", "C", "C", "C", "C", "C", "C", "C", "C", "C", "C", "C", "H", "H", "H", "H", "H", "H", "H", "H", "Sn", "Sn", "La", "Sn", "Sn", "Sn", "La", "Sn", "Sn", "Sn", "La", "Sn"], "cartesian_positions_angstrom": [[1.301, 1.373, -15.16], [1.302, 4.994, -15.157], [3.817, 3.187, -13.389], [3.818, 6.748, -13.494], [1.298, 1.715, -12.058], [1.298, 4.657, -12.058], [5.044, 2.984, -9.072], [0.007, 6.546, -9.073], [2.522, 2.986, -9.073], [3.785, 1.465, -9.073], [3.778, 5.021, -9.074], [2.513, 6.548, -9.076], [1.26, 5.023, -9.07], [1.266, 1.467, -9.068], [5.039, 3.58, -8.155], [5.04, 0.018, -8.155], [2.521, 3.579, -8.155], [3.779, 4.431, -8.154], [3.78, 0.87, -8.157], [1.262, 4.432, -8.152], [2.52, 0.018, -8.156], [1.262, 0.87, -8.153], [5.038, 2.667, -6.925], [3.779, 1.782, -6.926], [0.002, 6.229, -6.923], [2.519, 2.667, -6.925], [1.26, 1.781, -6.926], [3.779, 5.343, -6.924], [2.519, 6.228, -6.924], [1.26, 5.342, -6.923], [3.78, 0.892, -5.663], [1.262, 0.892, -5.663], [5.038, 0.002, -5.663], [2.521, 0.002, -5.664], [2.521, 3.558, -5.663], [5.036, 3.556, -5.663], [3.78, 4.448, -5.664], [1.26, 4.447, -5.663], [2.517, 6.233, -4.406], [5.035, 6.233, -4.405], [3.775, 1.782, -4.405], [-0.002, 2.671, -4.403], [1.257, 1.78, -4.404], [2.516, 2.671, -4.404], [1.258, 5.339, -4.406], [3.776, 5.341, -4.407], [0.0, 0.0, -3.147], [3.777, 4.451, -3.147], [0.0, 3.561, -3.147], [3.777, 0.89, -3.147], [2.518, 0.0, -3.147], [1.259, 4.451, -3.147], [2.518, 3.561, -3.147], [1.259, 0.89, -3.147], [1.259, 1.78, -1.888], [0.0, 6.231, -1.888], [1.259, 5.341, -1.888], [0.0, 2.67, -1.888], [3.777, 1.78, -1.888], [2.518, 6.231, -1.888], [3.777, 5.341, -1.888], [2.518, 2.67, -1.888], [2.518, 3.561, -0.629], [1.259, 0.89, -0.629], [2.518, 0.0, -0.629], [1.259, 4.451, -0.629], [0.0, 3.561, -0.629], [3.777, 0.89, -0.629], [0.0, 0.0, -0.629], [3.777, 4.451, -0.629], [3.777, 5.341, 0.629], [2.518, 2.67, 0.629], [3.777, 1.78, 0.629], [2.518, 6.231, 0.629], [1.259, 5.341, 0.629], [0.0, 2.67, 0.629], [1.259, 1.78, 0.629], [0.0, 6.231, 0.629], [0.0, 0.0, 1.888], [3.777, 4.451, 1.888], [0.0, 3.561, 1.888], [3.777, 0.89, 1.888], [2.518, 0.0, 1.888], [1.259, 4.451, 1.888], [2.518, 3.561, 1.888], [1.259, 0.89, 1.888], [1.259, 1.78, 3.147], [0.0, 6.231, 3.147], [1.259, 5.341, 3.147], [0.0, 2.67, 3.147], [3.777, 1.78, 3.147], [2.518, 6.231, 3.147], [3.777, 5.341, 3.147], [2.518, 2.67, 3.147], [1.259, 0.89, 4.404], [3.776, 4.45, 4.404], [3.777, 0.889, 4.402], [0.001, 0.0, 4.404], [1.259, 4.45, 4.404], [2.518, -0.0, 4.406], [2.518, 3.559, 4.404], [0.0, 3.559, 4.404], [0.003, 6.232, 5.663], [3.78, 5.34, 5.663], [1.26, 1.779, 5.663], [3.776, 1.779, 5.661], [2.518, 2.671, 5.661], [2.52, 6.231, 5.664], [1.261, 5.34, 5.662], [0.0, 2.67, 5.662], [-0.0, 7.121, 6.921], [3.777, 4.45, 6.921], [2.518, 7.12, 6.924], [0.003, 3.559, 6.922], [3.777, 0.892, 6.922], [1.264, 4.45, 6.922], [2.521, 3.554, 6.922], [1.259, 0.89, 6.921], [3.777, 1.781, 8.186], [0.004, 6.23, 8.181], [0.001, 2.666, 8.183], [2.522, 6.229, 8.186], [3.781, 5.343, 8.182], [1.262, 5.342, 8.184], [2.518, 2.666, 8.186], [1.26, 1.78, 8.185], [0.003, 0.02, 9.409], [0.001, 3.578, 9.412], [3.78, 0.872, 9.419], [3.779, 4.431, 9.412], [2.52, 0.019, 9.419], [1.261, 4.43, 9.413], [1.261, 0.872, 9.418], [2.521, 3.578, 9.416], [5.04, 6.548, 10.326], [-0.001, 2.983, 10.329], [3.784, 5.022, 10.331], [2.521, 6.544, 10.336], [1.259, 5.019, 10.334], [3.786, 1.466, 10.337], [2.525, 2.986, 10.333], [1.256, 1.465, 10.336], [5.013, 6.496, 13.293], [-0.02, 3.558, 13.296], [2.496, 1.465, 14.721], [2.497, 5.028, 14.619], [5.016, 6.845, 16.391], [5.014, 3.212, 16.393], [2.498, 5.034, 18.054], [2.497, 1.472, 17.959], [5.014, 3.262, 19.679], [5.014, 6.807, 19.68], [2.495, 1.476, 21.295], [2.498, 5.037, 21.386]]}}], "notes_on_the_results": {"notes": ["at hole barriers under 0.59 eV the Fermi level is inside r²SCAN's own valence band, whose holes may hold the barrier up", "the search could add or remove atoms at the chemical potentials given, as if from a reservoir, and the interface energy includes what that gained; had the two crystals been their only source, with pure elements left over, the same cells would give −0.03 J/m², or less if those elements reacted in turn"]}, "run_times": ["structure search with the learned potential PET-MAD (154 atoms): 1,607 s on 16 vCPUs (AMD EPYC).", "r²SCAN relaxation in our DFT code (154 atoms): 309 s on 16 vCPUs (Intel Xeon).", "r²SCAN single point in our DFT code (154 atoms): 335 s on 16 vCPUs (Intel Xeon)."]}